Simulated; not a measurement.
{"formula": "LaYAu2", "space_group": "P4/mmm", "property": "relaxed structure and formation energy", "method": {"name": "r²SCAN", "program": "our DFT code", "known_error": "On alloys and other crystals with few anions or none in our tests, it missed measured formation enthalpies by 0.05 eV per atom and volumes by 1.5% on average. Its competing phases and elements may have used any of our builds. Put on one zero, their energies agreed within 0.13 meV per atom in nine of ten, but about one magnetic run in fifty ended in another state."}, "notes": ["A learned potential took the relaxation's first steps, and DFT finished it. No distortion of lower symmetry was looked for, except any that an order of spins or orbitals brings, so the crystal may be unstable against one.", "The values with spin–orbit coupling rest on a further run, with no atom moved. All the others leave it out. In our tests on six compounds, our DFT code and VASP differed by 0.01 eV per atom on average in the coupling's effect on the formation energy.", "The hull is built from a list of measured and predicted phases of these elements, in the same method. Most of those were relaxed by a learned potential and then loosely by DFT, which in a few left the potential's cell as it was.", "In our tests the cohesive energies of 22 transition metals missed by 0.4 eV per atom on average, and a compound carries its elements' errors in proportion.", "The states at the Fermi level are averaged over about 0.1 eV.", "The formation energy is relative to double hcp La, hcp Y (ferromagnetic in r²SCAN, unlike the real metal; the moments lower that metal by about 40 meV per Y atom) and fcc Au."], "values": {"formation_energy_eV_per_atom": -0.854, "energy_above_hull_meV_per_atom": 75, "cohesive_energy_eV_per_atom": 4.58, "band_gap_eV": 0.0, "states_at_fermi_level_per_eV_per_atom": 0.59, "unenhanced_sommerfeld_coefficient_mJ_per_K2_per_mol_of_atoms": 1.38, "density_g_per_cm3": 10.35, "volume_Å3_per_atom": 24.94, "magnetic_order": "none", "formation_energy_with_spin_orbit_eV_per_atom": -0.875, "band_gap_with_spin_orbit_eV": 0.0, "states_at_fermi_level_with_spin_orbit_per_eV_per_atom": 0.57, "dimensions_of_bonding": 3, "is_polar": false, "nearest_neighbours_Å": {"La–Au": 3.19, "Y–Au": 3.19}, "neighbours": {"La": "8 Au at 3.19 Å, 2 La at 3.67 Å and 4 Y at 3.69 Å", "Y": "8 Au at 3.19 Å, 2 Y at 3.67 Å and 4 La at 3.69 Å", "Au": "4 La at 3.19 Å and 4 Y at 3.19 Å"}, "shortest_distances_of_other_pairs_Å": {"Au–Au": 3.67}, "lowest_mixture_of_other_formulas": [{"formula": "LaAu", "space_group": "Cmcm", "share_of_atoms": 0.5, "formation_energy_eV_per_atom": -0.9, "structure_is_from": "the Materials Project"}, {"formula": "YAu", "space_group": "Cmcm", "share_of_atoms": 0.5, "formation_energy_eV_per_atom": -0.957, "structure_is_from": "the Materials Project"}], "energy_above_that_mixture_meV_per_atom": 75}, "structure": {"cell": {"a": 5.217, "c": 3.665}, "sites": [["La", "1a", 0, 0, 0], ["Y", "1c", 0.5, 0.5, 0], ["Au", "2e", 0, 0.5, 0.5]], "relaxed_in": "r²SCAN", "before_relaxation": {"source": "a calculated one from the Alexandria database", "space_group": "P4/mmm", "cell": {"a": 5.253, "c": 3.661}, "sites": [["La", "1a", 0, 0, 0], ["Y", "1c", 0.5, 0.5, 0], ["Au", "2e", 0, 0.5, 0.5]]}}, "notes_on_the_results": {"notes": ["Another structure of this formula, one from OQMD in space group Amm2, lies 55 meV per atom below the crystal. That structure has a formation energy of −0.908 eV per atom and 25.8 Å³ per atom, and is listed with 4 atoms in its primitive cell. On its own mesh of k-points, that structure's gap is zero in r²SCAN.", "No lower state came from starting with parallel or opposed spins."]}, "run_times": {"relaxation_and_ground_state": ["The learned potential PET-MAD, first guess at the structure, which DFT may not use (4 atoms): 10 s on 4 vCPUs (AMD EPYC).", "Our DFT code, r²SCAN single point, 16 runs: from 7 s (4 atoms, 384 k-points, light settings) to 48 s (8 atoms, 160 k-points, spin-polarised, light settings) on 4 vCPUs (Intel Xeon), summing to 6.1 min.", "Our DFT code, r²SCAN relaxation (4 atoms, 350 k-points, 4 steps): 13 s on 4 vCPUs (Intel Xeon).", "Our DFT code, r²SCAN relaxation (4 atoms, 2,106 k-points, 5 steps): 22 s on 16 vCPUs (Intel Xeon).", "Our DFT code, r²SCAN single point with band energies (4 atoms, 432 k-points, bands at 213 k-points): 16 s on 4 vCPUs (Intel Xeon).", "Our DFT code, r²SCAN single point with density of states (4 atoms, 1,458 k-points): 15 s on 4 vCPUs (Intel Xeon).", "Our DFT code, r²SCAN+SOC single point with density of states (4 atoms, 1,458 k-points): 17 s on 16 vCPUs (Intel Xeon).", "Together these used 38 vCPU-minutes."]}}